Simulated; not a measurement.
{"formula": "La2Au2In3", "space_group": "C2/m", "property": "plasma frequency and Fermi velocity", "method": {"name": "r²SCAN", "program": "The DFT code and BoltzTraP2 26.3.1", "known_error": "In our tests on 28 metals, its plasma frequencies missed the measured ones by 13% in the median and were mostly too high, most of all in the magnets Fe and FeSn, at 1.7 and 2.6 times the measured."}, "notes": ["BoltzTraP2 interpolated the bands from 2360 irreducible k-points. The sums over the Fermi surface are at 300 K, without spin–orbit coupling. The plasma frequency is Drude's, unscreened. All electrons are taken to have one mean free path λ, which isn't calculated. Correlations that make electrons heavier are left out."], "structure": {"cell": {"a": 11.035, "b": 4.659, "c": 7.455, "beta": 111.88}, "sites": [["La", "4i", 0.3521, 0, 0.2122], ["Au", "4i", 0.3424, 0, 0.77], ["In", "2a", 0, 0, 0], ["In", "4i", 0.1101, 0, 0.4326]], "relaxed_in": "r²SCAN", "starting_structure": "a calculated one from the Alexandria database"}, "values": {"plasma_frequency_eV": 3.61, "rms_fermi_velocity_1e5_m_per_s": 4.3, "resistivity_times_mean_free_path_1e-16_ohm_m2": 18.2, "lowest_plasma_frequency_eV": 3.34, "highest_plasma_frequency_eV": 4.02, "resistivity_times_mean_free_path_along_best_axis_1e-16_ohm_m2": 15.5, "resistivity_times_mean_free_path_along_worst_axis_1e-16_ohm_m2": 21.2}, "ground_state": {"method": "r²SCAN", "program": "dft", "energy_above_hull_meV_per_atom": 68, "magnetic_order": "none"}, "notes_on_the_results": {"notes": ["The plasma frequency is 4.02 eV at 17° from the normal to the bc plane, 3.44 at 17° from c and 3.34 along b, with a root mean square of 3.61. On their own k-mesh, these sums have 0.69 states per eV and atom at the Fermi level.", "The resistivity times λ is 15.5 × 10⁻¹⁶ Ω m² at 17° from the normal to the bc plane, 18.9 at 17° from c and 21.2 along b, with a harmonic mean of 18.2."]}, "run_times": {"this_property": ["r²SCAN single point with band energies, 8 runs (7 atoms, 288 k-points): from 11 s (bands at 352 k-points) to 77 s (bands at 1,180 k-points) on 16 vCPUs, summing to 4.3 min.", "BoltzTraP2, band interpolation and Boltzmann transport, 4 runs (7 atoms, 6 bands): from 7 s (134 irreducible k-points) to 26 s (2,360 irreducible k-points) on 4 vCPUs, summing to 50 s.", "Together these used 72 vCPU-minutes."]}}